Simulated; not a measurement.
{"formula": "Zr2RuB6", "space_group": "Pbam", "property": "optical response and colour of a metal", "method": {"name": "r²SCAN", "program": "dft", "known_error": "In our tests on 21 metals, its reflectance near 633 nm missed the measured one by 4 percentage points in the median, but by 19 to 28 in copper, TiN and AuAl₂, and in an earlier test by 38 in VN."}, "notes": ["The spectrum is that of independent particles, without local fields or spin–orbit coupling. The free electrons' damping isn't calculated, but taken as 0.1 eV. The transitions between bands are smeared by 0.1 eV, and their lifetimes, which would smooth peaks and dips, are left out.", "A reflectance is a flat surface's at normal incidence, and the colour is that of its mirror reflection in daylight. They and ε are means over polarisations. The film is free-standing and has that mean ε, and the sunlight is AM1.5G. The sphere is far smaller than the wavelength, and a value for a range is a mean over photon energy.", "The lowest plasmon is taken as the first energy at which ε₁ rises through zero with an ε₂ under 2, or under 5 if that zero is sharp. The strongest peak of energy loss can lie far higher. Over 8 eV ε₁ often grazes zero, so the plasmon can be many eV wide, and another zero could have counted. Its energy hasn't been tested against measurement."], "structure": {"cell": {"a": 8.98, "b": 11.247, "c": 3.47}, "sites": [["Zr", "4g", 0.0557, 0.128, 0], ["Zr", "4g", 0.1767, 0.4129, 0], ["Ru", "4g", 0.1421, 0.6793, 0], ["B", "4h", 0.0203, 0.2886, 0.5], ["B", "4h", 0.0523, 0.5642, 0.5], ["B", "4h", 0.1071, 0.9709, 0.5], ["B", "4h", 0.1328, 0.8172, 0.5], ["B", "4h", 0.2031, 0.2379, 0.5], ["B", "4h", 0.2491, 0.0783, 0.5]], "relaxed_in": "r²SCAN", "starting_structure": "a calculated one from the Open Quantum Materials Database"}, "values": {"unscreened_plasma_energy_of_free_electrons_eV": 3.19, "least_unscreened_plasma_energy_over_polarisations_eV": 3.12, "polarisation_of_plasmon_and_onset": "none, as they are those of the mean ε", "lowest_plasmon_eV": 21.91, "interband_onset_eV": null, "reflectance_percent": {"450 nm": 47, "550 nm": 47, "633 nm": 50, "650 nm": 50}, "permittivity_at_633_nm": {"ε1": 3.2, "ε2": 17}, "interband_ε2": {"0.5 eV": 79, "0.75 eV": 54, "1 eV": 46, "1.25 eV": 26, "1.5 eV": 21, "2 eV": 17, "3 eV": 15, "5 eV": 10}, "colour_CIELAB": {"L*": 74, "a*": 2, "b*": 0, "C*": 2}, "sunlight_absorbed_by_an_opaque_piece_percent": 44, "daylight_through_a_10_nm_film_percent": 27, "width_of_hyperbolic_range_eV": 0.0, "absorption_of_a_small_sphere_in_water_um2_per_um3": {"400 to 700 nm": 13, "700 to 1350 nm": 5.8}, "mean_interband_ε2_from_800_to_2500_nm": 42}, "ground_state": {"method": "r²SCAN", "program": "dft", "energy_above_hull_meV_per_atom": 12, "magnetic_order": "none"}, "notes_on_the_results": {"notes": ["The free electrons' plasma energy is 3.19 eV (3.1 along a, 3.1 along b and 3.3 along c). The mean ε₁ first rises through zero at 1.68 eV, but with an ε₂ of 18 that is too damped to count as a plasmon. The lowest zero that is sharp, or has little loss, is the plasmon at 21.91 eV.", "The mean ε₂ of the transitions between bands is already over 1 at 0.3 eV, the lowest energy that is looked at, so no onset is given. A clear window, in which it stays under 1 just above the plasmon, is looked for only where the plasmon lies under 5 eV.", "At 633 nm, by axis, ε is 2.3 + 16i along a, −1.8 + 19i along b and 9.0 + 18i along c. Depending on the polarisation, it reflects 47% along a, 55% along b and 47% along c, a contrast of 8 points.", "The absorption of a small sphere of it in water has no strong, clear peak between 0.5 and 5 eV, but rises to 41 μm² per μm³ by 5 eV. The sphere's plasmon needs ε₁ near −3.5 and a small ε₂.", "From 6.32 eV to 8 eV, the highest that is looked at, ε₁ is negative for one polarisation and positive for another, and that is the widest of several such stretches. But to count as hyperbolic it has to be larger in size than ε₂ in both, and no such range is 0.05 eV wide. Within that stretch it comes nearest at 6.84 eV, where ε is 2.0 + 7.9i along a, 0.77 + 7.4i along b and −0.90 + 8.7i along c."]}, "run_times": {"this_property": ["r²SCAN single point with independent-particle optics (36 atoms, 180 k-points, 90-point k-mesh for the optics, 297 bands, k·p interpolation between the k-points): 50 s on 16 vCPUs (AMD EPYC)."]}}